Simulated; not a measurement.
{"formula": "Al(OH)2Br·2H2O", "space_group": "C2/c", "property": "phonon spectrum", "method": {"name": "harmonic phonons by finite displacements in r²SCAN+rVV10", "program": "The DFT code for the forces and phonopy 4.13 for the interpolation, with our own scripts for the force constants and sums", "known_error": "In our tests of r²SCAN on insulators without moments, the highest optical frequency at Γ, without any longitudinal shift, was typically 1.3% from the measured one (91 crystals) and the entropy at 298 K 1.2% (62), with nine in ten within about 6 and 4%, but one soft polar mode was 30% too low."}, "notes": ["The force constants are from frozen waves at 9 distinct wavevectors, on a superlattice that is at least 15 Å across.", "The LO–TO splitting is from Born charges and ε∞ found by perturbation theory with r²SCAN.", "The optical frequencies at Γ are without the shift of the longitudinal modes.", "The sums over the modes are given whether or not the crystal survives to each temperature, and leave out anharmonicity and thermal expansion.", "An instability between the calculated wavevectors could be missed, as could a weak one to a uniform strain.", "The Debye temperature is that of a Debye spectrum with the same mean frequency, and can lie far from the usual one, which rests on the sound waves.", "The dispersion's lines are in the reciprocal axes of the conventional cell, and run from Γ up to the wave that doubles the primitive cell. A point with * is interpolated, which is least sure for the lowest branches, and can make a real mode imaginary. At ζ = 0 the longitudinal modes have their shift for that direction.", "Wavevectors q are in the reciprocal axes of the conventional cell. After ≡ comes the shortest equivalent one.", "The remaining notes are on the crystal's structure and ground state.", "The gap in r²SCAN+rVV10 is typically 20 to 30% too narrow, by our tests."], "caution": "Some of these results are doubtful; see the notes after them.", "structure": {"cell": {"a": 9.068, "b": 13.168, "c": 5.142, "beta": 122.93}, "sites": [["Al", "4e", 0, 0.0502, 0.25], ["O", "8f", 0.1312, 0.0403, 0.6764], ["O", "8f", 0.1448, 0.1639, 0.2708], ["H", "8f", 0.0902, 0.2162, 0.1094], ["H", "8f", 0.2386, 0.0741, 0.8271], ["H", "8f", 0.2576, 0.1493, 0.2962], ["Br", "4e", 0, 0.6553, 0.25]], "relaxed_in": "r²SCAN+rVV10", "starting_structure": "a measured one from the Crystallography Open Database"}, "values": {"has_imaginary_modes": null, "highest_frequency_cm-1": 3756, "optical_frequencies_at_gamma_cm-1": [23, 67, 90, 91, 91, 101, 119, 153, 189, 189, 197, 217, 217, 222, 262, 272, 281, 310, 311, 326, 357, 375, 387, 397, 402, 406, 424, 426, 446, 465, 484, 500, 519, 527, 538, 553, 573, 590, 609, 629, 638, 647, 661, 699, 703, 713, 749, 762, 791, 922, 938, 951, 966, 1629, 1644, 1644, 1653, 3411, 3418, 3439, 3443, 3493, 3498, 3528, 3548, 3708, 3717, 3737, 3741], "highest_longitudinal_frequency_at_gamma_cm-1": 3755, "frequencies_at_zone_boundary_cm-1": {"q = (1/2, 1/2, 0)": [20, 47, 55, 66, 78, 85, 94, 98, 101, 124, 144, 182, 193, 194, 209, 218, 223, 267, 276, 284, 311, 320, 328, 356, 374, 378, 395, 402, 422, 426, 428, 450, 481, 490, 498, 506, 520, 538, 569, 572, 592, 629, 632, 639, 646, 680, 689, 705, 719, 745, 747, 795, 918, 942, 954, 964, 1638, 1641, 1649, 1652, 3415, 3417, 3444, 3445, 3504, 3512, 3539, 3549, 3713, 3730, 3743, 3745], "q = (1, 0, 0) ≡ (0, 1, 0)": [32, 51, 56, 59, 59, 70, 77, 94, 109, 128, 148, 187, 190, 197, 205, 223, 225, 271, 276, 278, 313, 327, 337, 354, 361, 376, 402, 413, 421, 423, 434, 434, 489, 496, 499, 513, 548, 551, 562, 570, 609, 615, 625, 636, 651, 677, 694, 704, 731, 750, 764, 781, 920, 940, 944, 975, 1630, 1644, 1647, 1655, 3412, 3419, 3437, 3474, 3493, 3498, 3526, 3563, 3708, 3718, 3740, 3749], "q = (1, 0, 1/2)": [44, 44, 51, 51, 79, 79, 89, 89, 138, 138, 170, 170, 208, 208, 222, 222, 242, 242, 282, 282, 289, 289, 340, 340, 400, 400, 407, 407, 428, 428, 444, 444, 464, 464, 504, 504, 532, 532, 574, 574, 611, 611, 616, 616, 665, 665, 699, 699, 730, 730, 768, 768, 944, 944, 966, 966, 1634, 1634, 1654, 1654, 3423, 3423, 3440, 3440, 3496, 3496, 3543, 3543, 3717, 3717, 3736, 3736], "q = (0, 0, 1/2)": [54, 54, 64, 64, 77, 77, 97, 97, 134, 134, 166, 166, 200, 200, 223, 223, 247, 247, 280, 280, 293, 293, 340, 340, 392, 392, 401, 401, 424, 424, 444, 444, 466, 466, 499, 499, 547, 547, 576, 576, 604, 604, 624, 624, 661, 661, 699, 699, 733, 733, 755, 755, 944, 944, 966, 966, 1635, 1635, 1656, 1656, 3424, 3424, 3442, 3442, 3496, 3496, 3542, 3542, 3717, 3717, 3737, 3737], "q = (1/2, 1/2, 1/2)": [55, 58, 64, 64, 84, 88, 92, 97, 127, 133, 164, 171, 198, 212, 221, 222, 240, 247, 279, 281, 290, 293, 341, 342, 403, 405, 406, 418, 422, 431, 437, 440, 446, 476, 481, 509, 534, 545, 573, 574, 594, 613, 617, 632, 659, 671, 693, 693, 729, 737, 757, 772, 940, 944, 967, 970, 1636, 1643, 1650, 1656, 3420, 3429, 3436, 3441, 3498, 3507, 3526, 3550, 3714, 3714, 3737, 3737]}, "dispersion_cm-1": {"(ζ, 0, 0)": {"ζ = 0": [0, 0, 0, 23, 67, 90, 91, 91, 102, 119, 179, 189, 189, 197, 217, 217, 222, 262, 272, 281, 310, 317, 326, 357, 375, 387, 399, 402, 406, 424, 426, 446, 465, 484, 500, 519, 527, 538, 570, 573, 590, 622, 638, 641, 647, 661, 699, 703, 713, 749, 762, 803, 922, 938, 951, 966, 1634, 1644, 1644, 1653, 3416, 3418, 3439, 3443, 3498, 3528, 3537, 3548, 3708, 3737, 3741, 3752], "ζ = 1/2*": [37, 43, 56, 59, 79, 83, 91, 100, 105, 122, 145, 183, 192, 193, 209, 218, 223, 267, 275, 285, 314, 316, 328, 355, 375, 377, 396, 407, 414, 424, 427, 456, 481, 484, 504, 507, 518, 540, 571, 572, 592, 629, 633, 639, 642, 679, 691, 705, 720, 745, 747, 795, 918, 942, 953, 964, 1639, 1640, 1650, 1651, 3415, 3418, 3439, 3449, 3504, 3512, 3538, 3550, 3713, 3733, 3734, 3752], "ζ = 1": [32, 51, 56, 59, 59, 70, 77, 94, 109, 128, 148, 187, 190, 197, 205, 223, 225, 271, 276, 278, 313, 327, 337, 354, 361, 376, 402, 413, 421, 423, 434, 434, 489, 496, 499, 513, 548, 551, 562, 570, 609, 615, 625, 636, 651, 677, 694, 704, 731, 750, 764, 781, 920, 940, 944, 975, 1630, 1644, 1647, 1655, 3412, 3419, 3437, 3474, 3493, 3498, 3526, 3563, 3708, 3718, 3740, 3749]}, "(0, ζ, 0)": {"ζ = 0": [0, 0, 0, 23, 67, 90, 91, 96, 101, 119, 153, 189, 192, 197, 217, 217, 222, 262, 272, 287, 311, 326, 338, 357, 375, 387, 397, 402, 406, 426, 426, 465, 469, 484, 500, 519, 536, 550, 553, 573, 609, 629, 638, 645, 647, 665, 699, 703, 713, 749, 765, 791, 922, 938, 951, 974, 1629, 1644, 1648, 1653, 3411, 3418, 3439, 3474, 3493, 3498, 3528, 3560, 3708, 3717, 3741, 3745], "ζ = 1/2*": [20, 31, 36, 41, 67, 75, 92, 96, 104, 121, 152, 187, 189, 198, 213, 221, 224, 267, 273, 283, 312, 327, 337, 356, 366, 384, 395, 411, 411, 423, 432, 447, 486, 486, 500, 517, 540, 551, 557, 572, 608, 623, 634, 638, 649, 670, 697, 704, 720, 749, 765, 787, 921, 938, 948, 975, 1630, 1644, 1647, 1654, 3412, 3419, 3437, 3474, 3493, 3498, 3527, 3561, 3708, 3717, 3741, 3747], "ζ = 1": [32, 51, 56, 59, 59, 70, 77, 94, 109, 128, 148, 187, 190, 197, 205, 223, 225, 271, 276, 278, 313, 327, 337, 354, 361, 376, 402, 413, 421, 423, 434, 434, 489, 496, 499, 513, 548, 551, 562, 570, 609, 615, 625, 636, 651, 677, 694, 704, 731, 750, 764, 781, 920, 940, 944, 975, 1630, 1644, 1647, 1655, 3412, 3419, 3437, 3474, 3493, 3498, 3526, 3563, 3708, 3718, 3740, 3749]}, "(0, 0, ζ)": {"ζ = 0": [0, 0, 0, 23, 67, 91, 91, 92, 111, 119, 155, 189, 189, 197, 217, 217, 222, 262, 272, 281, 310, 314, 326, 357, 375, 387, 402, 403, 406, 424, 426, 446, 465, 488, 500, 519, 527, 538, 553, 573, 590, 629, 638, 647, 661, 673, 699, 703, 713, 749, 762, 793, 922, 951, 966, 966, 1632, 1644, 1644, 1653, 3418, 3439, 3442, 3443, 3495, 3498, 3528, 3548, 3708, 3737, 3741, 3741], "ζ = 1/4": [38, 46, 50, 60, 66, 82, 91, 98, 130, 133, 165, 175, 199, 202, 206, 211, 230, 255, 257, 286, 301, 314, 339, 362, 382, 383, 392, 403, 417, 432, 435, 452, 458, 467, 507, 512, 527, 552, 561, 573, 591, 619, 626, 635, 673, 675, 688, 699, 722, 743, 761, 770, 932, 953, 964, 967, 1633, 1638, 1652, 1655, 3416, 3435, 3442, 3442, 3495, 3497, 3533, 3547, 3712, 3729, 3734, 3743], "ζ = 1/2": [54, 54, 64, 64, 77, 77, 97, 97, 134, 134, 166, 166, 200, 200, 223, 223, 247, 247, 280, 280, 293, 293, 340, 340, 392, 392, 401, 401, 424, 424, 444, 444, 466, 466, 499, 499, 547, 547, 576, 576, 604, 604, 624, 624, 661, 661, 699, 699, 733, 733, 755, 755, 944, 944, 966, 966, 1635, 1635, 1656, 1656, 3424, 3424, 3442, 3442, 3496, 3496, 3542, 3542, 3717, 3717, 3737, 3737]}}, "density_of_states": {"bin_width_cm-1": 200, "percent_of_modes": [18, 18, 20, 16, 6, 0, 0, 0, 6, 0, 0, 0, 0, 0, 0, 0, 0, 11, 6]}, "mean_frequency_cm-1": 1015, "mean_frequency_by_element_cm-1": {"Al": 430, "O": 469, "H": 1633, "Br": 78}, "debye_temperature_of_the_mean_frequency_K": 1947, "widest_gap_cm-1": 1753, "branch_groups": [{"branches": 48, "range_cm-1": [0, 705], "kinetic_energy_percent": {"O": 46, "H": 30, "Br": 12, "Al": 12}}, {"branches": 4, "range_cm-1": [713, 804], "kinetic_energy_percent": {"H": 76, "O": 13, "Al": 10}}, {"branches": 4, "range_cm-1": [918, 975], "kinetic_energy_percent": {"H": 84, "O": 14}}, {"branches": 4, "range_cm-1": [1629, 1658], "kinetic_energy_percent": {"H": 93}}, {"branches": 4, "range_cm-1": [3411, 3474], "kinetic_energy_percent": {"H": 94}}, {"branches": 4, "range_cm-1": [3493, 3563], "kinetic_energy_percent": {"H": 94}}, {"branches": 4, "range_cm-1": [3708, 3756], "kinetic_energy_percent": {"H": 94}}], "zero_point_energy_meV_per_atom": 188.8, "vibrational_free_energy_meV_per_atom": {"50 K": 188, "100 K": 187, "200 K": 180, "298 K": 168, "600 K": 104, "1000 K": -23}, "vibrational_entropy_J_per_K_mol_atoms": {"50 K": 1.6, "100 K": 4.3, "200 K": 9.6, "298 K": 14.3, "600 K": 25.5, "1000 K": 35.2}, "isochoric_heat_capacity_J_per_K_mol_atoms": {"50 K": 2.6, "100 K": 5.4, "200 K": 10.3, "298 K": 13.5, "600 K": 17.9, "1000 K": 20.2}, "isochoric_specific_heat_at_298_K_J_per_g_K": 0.918, "mean_on_site_force_constant_N_per_m": {"Al": 371, "O": 538, "H": 267, "Br": 39}, "rms_displacement_along_one_axis_at_298_K_Å": null, "rms_displacement_along_one_axis_at_0_K_Å": null, "rms_displacement_by_axis_at_298_K_Å": null}, "ground_state": {"method": "r²SCAN+rVV10", "program": "dft", "energy_above_hull_meV_per_atom": 3, "magnetic_order": "none"}, "notes_on_the_results": {"notes": ["The zone's boundary is listed only where a wave doubles the cell. The softest mode there has 45% of its kinetic energy on Br, 37% on O and 15% on Al.", "A mode at Γ or on the zone's boundary is too soft, beside the calculation's noise, to be sure of its frequency or that it's real, so the displacements are unsettled and may be far off, and the sums at 50 to 200 K are less sure than the rest."]}, "run_times": {"this_property": ["r²SCAN+rVV10 single point, 240 runs: from 8 s (24 atoms, 96 k-points) to 56 s (96 atoms, 24 k-points) on 16 vCPUs (Intel Xeon), summing to 1.7 h.", "r²SCAN DFPT permittivity and Born charges with their ground state (24 atoms, 45 k-points, further k-points of its own for the field's response): 10 s on 16 vCPUs (AMD EPYC).", "phonopy, phonon spectrum and thermal properties from given force constants (24 atoms): 46 s on 4 vCPUs (Intel Xeon).", "phonopy, phonon density of states from given force constants (24 atoms): 20 s on 4 vCPUs (Intel Xeon).", "phonopy, phonon dispersion from given force constants (24 atoms): 2 s on 4 vCPUs (Intel Xeon).", "Together these used 27 vCPU-hours."]}}